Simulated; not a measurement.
{"formula": "HgCdO2", "space_group": "R-3m", "property": "point defect", "of": {"defect": "Cd on Hg's site"}, "method": {"name": "r²SCAN supercell at one k-point, searched from several starting structures in PBEsol, corrected for its size, and set against HSE06's band edges", "program": "VASP 6.6.1, with our DFT code for the band edges and the permittivity, and pydefect 0.10.1 for the correction"}, "notes": ["Charges from +2 to −2 were calculated, in a supercell of 48 atoms whose images lie 9.6 Å apart. There, at one mean-value k-point, away from Γ, VASP relaxed 13 defect structures with PBEsol, and then, with r²SCAN, the best at each charge that the defect held. A relaxation stops, often at its first step in the second functional, once it is predicted to gain under 4 meV more in the first or 8 meV in the second, and that gain is counted. One that runs out of steps may have up to 50 meV left. The size correction (after Kumagai and Oba) uses a static permittivity of 7.4 to 10.5 by axis.", "An electron that might trap itself beside it wasn't sought. Only the nearest neighbours are listed, so longer bonds may be left out.", "The remaining notes are on the crystal's structure and ground state.", "The gap of an oxide of Zn, Cd, In or tetravalent Sn in r²SCAN is often half the real one."], "caution": "Some of these results are doubtful; see the notes after them.", "structure": {"cell": {"a": 3.49, "c": 18.682}, "sites": [["Hg", "3a", 0, 0, 0], ["Cd", "3b", 0, 0, 0.5], ["O", "6c", 0, 0, 0.1057]], "relaxed_in": "r²SCAN", "starting_structure": "a calculated one from the Materials Project"}, "values": {"host_band_gap_eV": 1.92, "stable_charges": [0], "transition_levels": [], "formation_energy_with_fermi_level_at_valence_band_top_eV": {"0": 1.1}, "formation_energy_with_fermi_level_in_mid_gap_eV": 1.1, "growth_for_these_energies": {"chemical_potentials_from_elements_at_0_K_eV": {"Cd": -1.61, "Hg": 0.0}, "in_equilibrium_with": ["elemental Hg", "solid CdO from the Materials Project"]}}, "ground_state": {"method": "r²SCAN", "program": "our DFT code", "energy_above_hull_meV_per_atom": 0, "magnetic_order": "none"}, "notes_on_the_results": {"notes": ["Aligned by the mean electrostatic potential, HSE06's valence-band top lies 0.70 eV below r²SCAN's, and its conduction-band bottom 0.35 eV above r²SCAN's, whose gap is 0.87 eV with the supercell's settings. These values leave out spin–orbit coupling, which widens the ground state's gap by 0.04 eV. Unless it is said below, a deep level stays put while those edges move, so its depth changes by that edge's shift.", "The defect is neutral at every Fermi level, with no level in the gap.", "At a charge of 0, it has 2 O at 1.98 Å, where Hg had 2 O at 1.97 Å.", "By these energies the crystal can't form from O₂ at 1000 K and 1 bar (−1.10 eV for O), so the growth that needs the least of that gas is taken, whether or not it is the best.", "With the Fermi level at the valence-band top, the formation energy is 3.10 eV at a charge of +2. By these runs that charge is never stable, and in a larger cell the defect may not keep it."], "on_the_method": {"known_error": "This sort of defect wasn't checked systematically, but donors' levels deeper than 0.1 eV were 0.4 eV from measured ones on average, and anion vacancies' 0.6 eV; formation energies were 0.5 eV off for Schottky and Frenkel pairs, nearly all in halides, and a like calculation of neutral oxygen vacancies was 0.8 eV off."}}, "run_times": {"this_property": ["Our DFT code, HSE06 single point (4 atoms, 256 k-points): 15 s on 16 vCPUs (AMD EPYC).", "Our DFT code, r²SCAN single point with band energies (4 atoms, 432 k-points, bands at 4 k-points): 5 s on 4 vCPUs (AMD EPYC).", "Our DFT code, r²SCAN DFPT Γ-point phonons, permittivity and Born charges with their ground state (4 atoms, 432 k-points, 1,372-point k-mesh for the density and further k-points of its own for the field's response): 41 s on 16 vCPUs (AMD EPYC).", "pydefect, finite-size charge corrections, 12 runs: 2 to 3 s each on 4 vCPUs (AMD EPYC), summing to 29 s.", "Its runs, timed or not, include those on the perfect crystal, and any on an element, but not those behind its hull of competing phases."]}}